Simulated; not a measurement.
{"formula": "TiGeO4", "space_group": "P2_1/c", "property": "point defect", "of": {"defect": "Sb on Ge's site"}, "method": {"name": "DD-RSH-CAM supercell at one k-point, with the atoms held where r²SCAN left them after a search in PBEsol, and corrected for its size", "program": "Our DFT code for the hybrid's energies, with VASP 6.6.1 for the search and the defect's orbitals, our DFT code for the band gap and the permittivities, and pydefect 0.10.1 for the correction", "known_error": "Seventeen donors' levels were 0.19 eV from measured ones on average, but the six deeper than 0.1 eV were 0.4 off and the worst 1.7. Those checks against measurement, and any on this hybrid's levels in the notes, took its energies from VASP, and weren't repeated with our DFT code's, which are used here."}, "notes": ["Charges from +1 to −1 were calculated, in a supercell of 96 atoms whose images lie 10.7 Å apart. There, at one mean-value k-point, away from Γ, VASP relaxed ten defect structures with PBEsol, and then, with r²SCAN, the best at each charge that the defect held. A relaxation stops, often at its first step in the second functional, once it is predicted to gain under 4 meV more in the first or 8 meV in the second, and that gain is counted. One that runs out of steps may have up to 50 meV left. The size correction (after Kumagai and Oba) uses a static permittivity of 33 to 188 by axis.", "Only the nearest neighbours are listed, so longer bonds may be left out.", "The remaining notes are on the crystal's structure and ground state.", "The gap in r²SCAN is typically 20 to 30% too narrow, by our tests."], "caution": "Some of these results are doubtful; see the notes after them.", "structure": {"cell": {"a": 5.373, "b": 4.492, "c": 5.347, "beta": 113.47}, "sites": [["Ti", "2a", 0, 0, 0], ["Ge", "2d", 0.5, 0, 0.5], ["O", "4e", 0.1603, 0.1864, 0.3554], ["O", "4e", 0.3534, 0.7023, 0.6571]], "relaxed_in": "r²SCAN", "starting_structure": "a calculated one from the Alexandria database"}, "values": {"host_band_gap_eV": 4.22, "stable_charges": [1, 0], "further_charges_may_be_stable": true, "transition_levels": [{"charges": "+1/0", "above_valence_band_eV": 3.45, "below_conduction_band_eV": 0.77}]}, "ground_state": {"method": "r²SCAN", "program": "our DFT code", "energy_above_hull_meV_per_atom": 46, "magnetic_order": "none"}, "notes_on_the_results": {"notes": ["VASP then ran DD-RSH-CAM on two of the defect's structures and on the perfect cell, with the atoms held. Those are the states that were stable in r²SCAN or might become so, and the hybrid hasn't tested any other charge. The valence-band top is the perfect cell's highest level, moved by r²SCAN's step from its k-point to the true top, and the gap of 4.2 eV is DD-RSH-CAM's by our DFT code. DD-RSH-CAM's share of exact exchange falls from 100% at short range to 18% at long range, which is the inverse of the crystal's electronic permittivity, and is half way between at 0.3 Å. Where a band edge is made of d levels whose shell isn't full, DD-RSH-CAM's gap can be far too wide: by 1 to 3 eV in the monoxides from MnO to NiO (Liu et al., 2020, J. Phys.: Condens. Matter 32, 015502). In our tests it is 0.7 eV too wide in TiO₂, whose shell is empty, and in LiCoO₂, whose cobalt has no moment, it is 6.5 eV where HSE06 gives 4.2. Our DFT code then ran each of VASP's DD-RSH-CAM supercells again, with its own PAW files, starting from VASP's spins, and sought no other spin. The hybrid's energies and forces, the potentials for its size corrections and the perfect cell's levels are all our DFT code's. VASP's runs give only the shapes and heights of the defect's orbitals, which decide whether a state counts, and the atoms' shares of the spin.", "As the Fermi level rises through the gap, the defect's charge goes from +1 to 0. (+1/0) lies 3.45 eV above the valence-band top and 0.77 eV below the conduction-band bottom. No negative state was found to be stable in the gap (but no starting structure put a second electron into the first one's distortion).", "Counting from the valence-band top, the study from r²SCAN's energies, in HSE06's gap of 3.2 eV, has (+1/0) at 3.02 eV. That puts (+1/0) 0.21 eV below HSE06's conduction-band bottom. That study's energy at a charge of 0 isn't plain r²SCAN's, whose self-interaction tends to spread a carrier. The trapped electron's energy is taken from its orbital, as calculated in the same structure without that carrier. That study's figures are by VASP.", "At a charge of +1, it has 6 O at 1.95 to 1.98 Å, where Ge had 6 O at 1.87 to 1.91 Å. At a charge of 0, with one unpaired electron and 87% of the atoms' spin on one Ti, it has 6 O at 1.93 to 1.97 Å, where Ge had 6 O at 1.87 to 1.91 Å.", "At a charge of −1 the extra electrons spread widely from each of the search's usual starting structures that settled in PBEsol, whose conduction band lies too low. So four distorted starting structures were relaxed again at a k-point where that band lies 0.07 eV higher. None gave a settled structure with those electrons localised in the gap. A DX centre isn't ruled out."]}, "run_times": {"this_property": ["Our DFT code, r²SCAN DFPT permittivity and Born charges with their ground state (12 atoms, 120 k-points, further k-points of its own for the field's response): 22 s on 16 vCPUs (AMD EPYC).", "Our DFT code, RPA@r²SCAN dielectric matrix at one q-point with its ground state (12 atoms, 6 k-points, 1,062 empty bands, 150 eV screening cutoff): 11 s on 16 vCPUs (AMD EPYC).", "Our DFT code, DD-RSH-CAM single point (12 atoms, 90 k-points): 22 s on 16 vCPUs (AMD EPYC).", "Our DFT code, DD-RSH-CAM's screened stand-in single point with band energies (12 atoms, 90 k-points, bands at 1 k-point): 53 s on 16 vCPUs (Intel Xeon).", "Our DFT code, r²SCAN single point (12 atoms, 72 k-points): 7 s on 4 vCPUs (Intel Xeon).", "Our DFT code, HSE06 single point with band energies (12 atoms, 90 k-points, bands at 1 k-point): 43 s on 16 vCPUs (Intel Xeon).", "Our DFT code, r²SCAN single point with band energies (12 atoms, 160 k-points, bands at 4 k-points): 13 s on 4 vCPUs (Intel Xeon).", "Our DFT code, r²SCAN DFPT Γ-point phonons, permittivity and Born charges with their ground state (12 atoms, 120 k-points, further k-points of its own for the field's response): 38 s on 16 vCPUs (AMD EPYC).", "Our DFT code, r²SCAN DFPT Γ-point phonons with their ground state (12 atoms, 480 k-points): 62 s on 16 vCPUs (AMD EPYC).", "pydefect, finite-size charge corrections, 19 runs: 2 to 3 s each on 4 vCPUs (AMD EPYC), summing to 46 s.", "Our DFT code, DD-RSH-CAM single point of a supercell, 3 runs (96 atoms, 1 k-point): from 5.5 min to 54 min (spin-polarised) on 4 vCPUs (Intel Xeon), summing to 75 min.", "Its runs, timed or not, include those on the perfect crystal, and the semilocal search for the defect's structures."]}}